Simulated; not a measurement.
{"material": "amorphous Si₀.₉Dy₀.₁O₁.₁₉N₀.₅₁ on 4H-SiC", "family": "amorphous insulators on GaN and silicon carbide", "design": {"channel": "4H-SiC", "host": "Si", "guest": "Dy", "share": 0.1, "nitrogen": 0.3}, "what": "one periodic stack of amorphous Si₀.₉Dy₀.₁O₁.₁₉N₀.₅₁ and 4H-SiC(0001), with two interfaces", "formula": "Dy4C120H24N24O56Si157", "method": "Quenched from the melt with the learned potential PET-MAD, and partly relaxed in r²SCAN (our DFT code) with the channel's inner planes held. The barriers use this stack's line-up, HSE06 edges for the channel, and dielectric-dependent PBE0 edges for the vibrating glass. The channel is two mirrored halves, whose backs are capped with hydrogen and face each other across a gap.", "check_against_measurements": {"summary": "Barriers for holes were compared with 18 photoemission values from three groups, mostly of simple oxides on GaN. A change of insulator within one group's values was 0.63 eV off, against 1.03 eV for predicting no change, but among the metal oxides alone it was hardly better than predicting no change. Barriers for electrons failed the same check (1.6 eV off, no better than no change), and oxynitrides, the interface's own dipole and the other properties are unchecked.", "properties": {"barrier for holes": {"bar": "missed, with an error in a change of 0.63 eV, where 0.5 was allowed and predicting no change gives 1.03", "least_change_taken_as_resolved": "0.65 eV"}}, "failed": {"barrier for electrons": "an error in a change of 1.63 eV, against a bar of 0.50 and 1.60 for predicting no change"}}, "known_limit": "Against 12 measured cases on GaN and SiC, ten of this method's conduction edges were within about 0.8 eV, as often high as low. MgO's was about 3 eV too low, and that of an oxide of Al and Ti 1.5 eV too high. So a change in the barrier for electrons between insulators was no better than predicting none. Where our DFT code holds a lanthanide's 4f shell in the core, it uses pslibrary's PAW files with an added f projector. That projector was set by agreement with VASP, so a repeat in VASP isn't wholly independent.", "caveats": ["The learned potential treated Dy as Y. DFT has Dy with its 4f shell in the core, so the edges leave out any 4f levels.", "By our own rule, a cell is partly crystallised if its cations' strongest Bragg peak is over half a perfect crystal's. Glassy ones have 0.15 to 0.4 of it, and some lie between.", "The hybrid's gaps of these glasses can miss those of real films by about 2 eV either way. Silica's is 9.9 eV against a measured 8.9 (Afanas'ev and Stesmans, 2000), and MgO's barriers on GaN are 2.3 eV for holes and 0.1 for electrons, against a measured 1.2 and 2.8 (Supardan and colleagues, 2019)."], "against_photoemission": "This very pair wasn't compared. In the check's SiO₂ on 4H-SiC, the insulator's conduction edge over the channel's valence edge is 0.13 eV above one group's measured value, and the barrier for holes is 0.88 eV above one group's measured value. Nitrogen moves the valence edge, and this design may miss by another amount.", "quench_ps": 13.8, "partly_crystallised": false, "strongest_bragg_peak_of_the_cations": 0.216, "barriers_ev": {"electrons": 2.434, "holes": 1.282}, "r2scan_gap_at_one_k_point_ev": 1.137, "largest_force_left_ev_angstrom": 0.073, "structure_from_learned_potential": {"lattice_angstrom": [[9.228, 5.328, 0.0], [-9.228, 5.328, 0.0], [0.0, 0.0, 44.69]], "sites_fractional": [["Si", 0.994, 0.4979, 0.6173], ["Si", 0.1643, 0.8378, 0.6131], ["Si", 0.0087, 0.017, 0.6122], ["Si", 0.1729, 0.3455, 0.6132], ["Si", 0.3292, 0.6661, 0.6152], ["Si", 0.3326, 0.1739, 0.6124], ["Si", 0.4974, 0.5074, 0.616], ["Si", 0.6663, 0.8376, 0.6064], ["Si", 0.4993, 0.0105, 0.6134], ["Si", 0.6628, 0.3386, 0.6159], ["Si", 0.8396, 0.6857, 0.613], ["Si", 0.8304, 0.1725, 0.6116], ["C", 0.1631, 0.6674, 0.6014], ["C", 0.3316, 0.0041, 0.5992], ["C", 0.1702, 0.1781, 0.5973], ["C", 0.3362, 0.5092, 0.5985], ["C", 0.4977, 0.8383, 0.6015], ["C", 0.4996, 0.3414, 0.6], ["C", 0.6665, 0.6704, 0.5994], ["C", 0.8342, 0.0046, 0.5993], ["C", 0.6651, 0.1732, 0.5985], ["C", 0.8334, 0.5092, 0.6022], ["C", 0.0042, 0.846, 0.5981], ["C", 0.0003, 0.3386, 0.6], ["Si", 0.1652, 0.6654, 0.558], ["Si", 0.3329, 0.001, 0.5569], ["Si", 0.1678, 0.1689, 0.5561], ["Si", 0.3336, 0.5008, 0.557], ["Si", 0.4988, 0.8336, 0.5568], ["Si", 0.4997, 0.335, 0.5576], ["Si", 0.6662, 0.666, 0.5564], ["Si", 0.834, 0.0008, 0.556], ["Si", 0.666, 0.1686, 0.5568], ["Si", 0.8337, 0.5014, 0.5583], ["Si", 0.0013, 0.8356, 0.5564], ["Si", 0.0004, 0.3353, 0.5573], ["C", 0.1667, 0.5, 0.5429], ["C", 0.3333, 0.8333, 0.5429], ["C", 0.1667, 1.0, 0.5429], ["C", 0.3333, 0.3333, 0.5429], ["C", 0.5, 0.6667, 0.5429], ["C", 0.5, 0.1667, 0.5429], ["C", 0.6667, 0.5, 0.5429], ["C", 0.8333, 0.8333, 0.5429], ["C", 0.6667, 1.0, 0.5429], ["C", 0.8333, 0.3333, 0.5429], ["C", 0.0, 0.6667, 0.5429], ["C", 0.0, 0.1667, 0.5429], ["Si", 0.1667, 0.5, 0.5005], ["Si", 0.3333, 0.8333, 0.5005], ["Si", 0.1667, 1.0, 0.5005], ["Si", 0.3333, 0.3333, 0.5005], ["Si", 0.5, 0.6667, 0.5005], ["Si", 0.5, 0.1667, 0.5005], ["Si", 0.6667, 0.5, 0.5005], ["Si", 0.8333, 0.8333, 0.5005], ["Si", 0.6667, 1.0, 0.5005], ["Si", 0.8333, 0.3333, 0.5005], ["Si", 0.0, 0.6667, 0.5005], ["Si", 0.0, 0.1667, 0.5005], ["C", 0.1667, 0.6667, 0.4864], ["C", 0.3333, 0.0, 0.4864], ["C", 0.1667, 0.1667, 0.4864], ["C", 0.3333, 0.5, 0.4864], ["C", 0.5, 0.8333, 0.4864], ["C", 0.5, 0.3333, 0.4864], ["C", 0.6667, 0.6667, 0.4864], ["C", 0.8333, 0.0, 0.4864], ["C", 0.6667, 0.1667, 0.4864], ["C", 0.8333, 0.5, 0.4864], ["C", 0.0, 0.8333, 0.4864], ["C", 0.0, 0.3333, 0.4864], ["Si", 0.1667, 0.6667, 0.4442], ["Si", 0.3333, 0.0, 0.4442], ["Si", 0.1667, 0.1667, 0.4442], ["Si", 0.3333, 0.5, 0.4442], ["Si", 0.5, 0.8333, 0.4442], ["Si", 0.5, 0.3333, 0.4442], ["Si", 0.6667, 0.6667, 0.4442], ["Si", 0.8333, 0.0, 0.4442], ["Si", 0.6667, 0.1667, 0.4442], ["Si", 0.8333, 0.5, 0.4442], ["Si", 0.0, 0.8333, 0.4442], ["Si", 0.0, 0.3333, 0.4442], ["C", 1.0, 0.5, 0.4302], ["C", 0.1667, 0.8333, 0.4302], ["C", 0.0, 0.0, 0.4302], ["C", 0.1667, 0.3333, 0.4302], ["C", 0.3333, 0.6667, 0.4302], ["C", 0.3333, 0.1667, 0.4302], ["C", 0.5, 0.5, 0.4302], ["C", 0.6667, 0.8333, 0.4302], ["C", 0.5, 1.0, 0.4302], ["C", 0.6667, 0.3333, 0.4302], ["C", 0.8333, 0.6667, 0.4302], ["C", 0.8333, 0.1667, 0.4302], ["Si", 1.0, 0.5, 0.3878], ["Si", 0.1667, 0.8333, 0.3878], ["Si", 0.0, 0.0, 0.3878], ["Si", 0.1667, 0.3333, 0.3878], ["Si", 0.3333, 0.6667, 0.3878], ["Si", 0.3333, 0.1667, 0.3878], ["Si", 0.5, 0.5, 0.3878], ["Si", 0.6667, 0.8333, 0.3878], ["Si", 0.5, 1.0, 0.3878], ["Si", 0.6667, 0.3333, 0.3878], ["Si", 0.8333, 0.6667, 0.3878], ["Si", 0.8333, 0.1667, 0.3878], ["C", 0.1667, 0.6667, 0.3737], ["C", 0.3333, 0.0, 0.3737], ["C", 0.1667, 0.1667, 0.3737], ["C", 0.3333, 0.5, 0.3737], ["C", 0.5, 0.8333, 0.3737], ["C", 0.5, 0.3333, 0.3737], ["C", 0.6667, 0.6667, 0.3737], ["C", 0.8333, 0.0, 0.3737], ["C", 0.6667, 0.1667, 0.3737], ["C", 0.8333, 0.5, 0.3737], ["C", 0.0, 0.8333, 0.3737], ["C", 0.0, 0.3333, 0.3737], ["H", 0.1667, 0.6667, 0.3498], ["H", 0.3333, 0.0, 0.3498], ["H", 0.1667, 0.1667, 0.3498], ["H", 0.3333, 0.5, 0.3498], ["H", 0.5, 0.8333, 0.3498], ["H", 0.5, 0.3333, 0.3498], ["H", 0.6667, 0.6667, 0.3498], ["H", 0.8333, 0.0, 0.3498], ["H", 0.6667, 0.1667, 0.3498], ["H", 0.8333, 0.5, 0.3498], ["H", 0.0, 0.8333, 0.3498], ["H", 0.0, 0.3333, 0.3498], ["Si", 0.0102, 0.5061, 0.9949], ["Si", 0.1658, 0.8339, 0.0008], ["Si", 0.9993, 0.0026, 0.9979], ["Si", 0.1699, 0.3366, 0.0014], ["Si", 0.3367, 0.6677, 0.0029], ["Si", 0.3342, 0.1659, 0.0022], ["Si", 0.4922, 0.49, 0.9993], ["Si", 0.6739, 0.8362, 0.9999], ["Si", 0.4939, 0.9978, 0.0021], ["Si", 0.6677, 0.3247, 0.9974], ["Si", 0.8214, 0.6505, 0.9999], ["Si", 0.8375, 0.1691, 0.0009], ["C", 0.1673, 0.668, 0.0137], ["C", 0.3301, 0.998, 0.0164], ["C", 0.1656, 0.1661, 0.0137], ["C", 0.334, 0.499, 0.0156], ["C", 0.5047, 0.8354, 0.0137], ["C", 0.5037, 0.3314, 0.014], ["C", 0.6609, 0.6622, 0.0132], ["C", 0.8371, 0.0026, 0.0145], ["C", 0.6665, 0.161, 0.0139], ["C", 0.8379, 0.4935, 0.0124], ["C", 0.9931, 0.8293, 0.0112], ["C", 0.0024, 0.3381, 0.0133], ["Si", 0.1654, 0.666, 0.0562], ["Si", 0.3328, 0.9996, 0.0575], ["Si", 0.1658, 0.1663, 0.0563], ["Si", 0.3336, 0.4993, 0.0571], ["Si", 0.5014, 0.8341, 0.0565], ["Si", 0.5015, 0.3336, 0.0562], ["Si", 0.6652, 0.6655, 0.056], ["Si", 0.8343, 0.0006, 0.0565], ["Si", 0.6669, 0.166, 0.0563], ["Si", 0.835, 0.4984, 0.0553], ["Si", 0.9983, 0.8328, 0.0555], ["Si", 0.0001, 0.3353, 0.056], ["C", 0.1667, 0.5, 0.0703], ["C", 0.3333, 0.8333, 0.0703], ["C", 0.1667, 1.0, 0.0703], ["C", 0.3333, 0.3333, 0.0703], ["C", 0.5, 0.6667, 0.0703], ["C", 0.5, 0.1667, 0.0703], ["C", 0.6667, 0.5, 0.0703], ["C", 0.8333, 0.8333, 0.0703], ["C", 0.6667, 1.0, 0.0703], ["C", 0.8333, 0.3333, 0.0703], ["C", 0.0, 0.6667, 0.0703], ["C", 0.0, 0.1667, 0.0703], ["Si", 0.1667, 0.5, 0.1127], ["Si", 0.3333, 0.8333, 0.1127], ["Si", 0.1667, 1.0, 0.1127], ["Si", 0.3333, 0.3333, 0.1127], ["Si", 0.5, 0.6667, 0.1127], ["Si", 0.5, 0.1667, 0.1127], ["Si", 0.6667, 0.5, 0.1127], ["Si", 0.8333, 0.8333, 0.1127], ["Si", 0.6667, 1.0, 0.1127], ["Si", 0.8333, 0.3333, 0.1127], ["Si", 0.0, 0.6667, 0.1127], ["Si", 0.0, 0.1667, 0.1127], ["C", 0.1667, 0.6667, 0.1268], ["C", 0.3333, 0.0, 0.1268], ["C", 0.1667, 0.1667, 0.1268], ["C", 0.3333, 0.5, 0.1268], ["C", 0.5, 0.8333, 0.1268], ["C", 0.5, 0.3333, 0.1268], ["C", 0.6667, 0.6667, 0.1268], ["C", 0.8333, 0.0, 0.1268], ["C", 0.6667, 0.1667, 0.1268], ["C", 0.8333, 0.5, 0.1268], ["C", 0.0, 0.8333, 0.1268], ["C", 0.0, 0.3333, 0.1268], ["Si", 0.1667, 0.6667, 0.169], ["Si", 0.3333, 0.0, 0.169], ["Si", 0.1667, 0.1667, 0.169], ["Si", 0.3333, 0.5, 0.169], ["Si", 0.5, 0.8333, 0.169], ["Si", 0.5, 0.3333, 0.169], ["Si", 0.6667, 0.6667, 0.169], ["Si", 0.8333, 0.0, 0.169], ["Si", 0.6667, 0.1667, 0.169], ["Si", 0.8333, 0.5, 0.169], ["Si", 0.0, 0.8333, 0.169], ["Si", 0.0, 0.3333, 0.169], ["C", 1.0, 0.5, 0.183], ["C", 0.1667, 0.8333, 0.183], ["C", 0.0, 0.0, 0.183], ["C", 0.1667, 0.3333, 0.183], ["C", 0.3333, 0.6667, 0.183], ["C", 0.3333, 0.1667, 0.183], ["C", 0.5, 0.5, 0.183], ["C", 0.6667, 0.8333, 0.183], ["C", 0.5, 1.0, 0.183], ["C", 0.6667, 0.3333, 0.183], ["C", 0.8333, 0.6667, 0.183], ["C", 0.8333, 0.1667, 0.183], ["Si", 1.0, 0.5, 0.2254], ["Si", 0.1667, 0.8333, 0.2254], ["Si", 0.0, 0.0, 0.2254], ["Si", 0.1667, 0.3333, 0.2254], ["Si", 0.3333, 0.6667, 0.2254], ["Si", 0.3333, 0.1667, 0.2254], ["Si", 0.5, 0.5, 0.2254], ["Si", 0.6667, 0.8333, 0.2254], ["Si", 0.5, 1.0, 0.2254], ["Si", 0.6667, 0.3333, 0.2254], ["Si", 0.8333, 0.6667, 0.2254], ["Si", 0.8333, 0.1667, 0.2254], ["C", 0.1667, 0.6667, 0.2395], ["C", 0.3333, 0.0, 0.2395], ["C", 0.1667, 0.1667, 0.2395], ["C", 0.3333, 0.5, 0.2395], ["C", 0.5, 0.8333, 0.2395], ["C", 0.5, 0.3333, 0.2395], ["C", 0.6667, 0.6667, 0.2395], ["C", 0.8333, 0.0, 0.2395], ["C", 0.6667, 0.1667, 0.2395], ["C", 0.8333, 0.5, 0.2395], ["C", 0.0, 0.8333, 0.2395], ["C", 0.0, 0.3333, 0.2395], ["H", 0.1667, 0.6667, 0.2634], ["H", 0.3333, 0.0, 0.2634], ["H", 0.1667, 0.1667, 0.2634], ["H", 0.3333, 0.5, 0.2634], ["H", 0.5, 0.8333, 0.2634], ["H", 0.5, 0.3333, 0.2634], ["H", 0.6667, 0.6667, 0.2634], ["H", 0.8333, 0.0, 0.2634], ["H", 0.6667, 0.1667, 0.2634], ["H", 0.8333, 0.5, 0.2634], ["H", 0.0, 0.8333, 0.2634], ["H", 0.0, 0.3333, 0.2634], ["O", 0.5857, 0.7159, 0.8811], ["Si", 0.319, 0.0032, 0.951], ["O", 0.9678, 0.0639, 0.7326], ["N", 0.771, 0.7482, 0.7141], ["N", 0.4987, 0.532, 0.6539], ["O", 0.8333, 0.5352, 0.823], ["Si", 0.7272, 0.8685, 0.7978], ["O", 0.7061, 0.8544, 0.9638], ["N", 0.6391, 0.2454, 0.8364], ["O", 0.1226, 0.2021, 0.8003], ["O", 0.0081, 0.1612, 0.8542], ["N", 0.7917, 0.7368, 0.9216], ["Si", 0.5028, 0.2825, 0.8359], ["Si", 0.007, 0.5755, 0.9199], ["Si", 0.4151, 0.423, 0.9276], ["N", 0.1322, 0.7385, 0.8533], ["O", 0.7934, 0.1711, 0.8791], ["O", 0.6623, 0.2907, 0.9625], ["Dy", 0.4288, 0.5845, 0.8177], ["Si", 0.9795, 0.1853, 0.819], ["O", 0.1185, 0.3745, 0.7417], ["Si", 0.2141, 0.5496, 0.7292], ["N", 0.646, 0.3254, 0.6533], ["Si", 0.0455, 0.8035, 0.876], ["O", 0.5551, 0.6663, 0.7529], ["O", 0.8318, 0.4947, 0.9171], ["Si", 0.8122, 0.1298, 0.682], ["Si", 0.285, 0.2602, 0.7838], ["Dy", 0.6675, 0.5293, 0.6848], ["N", 0.4068, 0.2189, 0.8029], ["Si", 0.4337, 0.1368, 0.7718], ["O", 0.077, 0.5847, 0.8035], ["Si", 0.9146, 0.4512, 0.8068], ["O", 0.3996, 0.969, 0.7671], ["O", 0.131, 0.9843, 0.8809], ["O", 0.9396, 0.3157, 0.8181], ["O", 0.8196, 0.8479, 0.77], ["O", 0.0796, 0.5231, 0.8939], ["O", 0.101, 0.5616, 0.7076], ["Si", 0.7199, 0.7025, 0.7488], ["O", 0.8021, 0.9748, 0.6847], ["N", 0.0441, 0.9196, 0.6972], ["N", 0.3466, 0.5464, 0.7087], ["N", 0.472, 0.1796, 0.7023], ["Dy", 0.6504, 0.1077, 0.9329], ["O", 0.5949, 0.2236, 0.7566], ["N", 0.3553, 0.4367, 0.7754], ["O", 0.8542, 0.741, 0.6482], ["N", 0.6787, 0.7196, 0.8185], ["O", 0.5512, 0.8768, 0.9217], ["Si", 0.4058, 0.8255, 0.7768], ["Si", 0.2894, 0.1223, 0.8925], ["O", 0.336, 0.0295, 0.9157], ["Si", 0.9202, 0.1294, 0.8851], ["O", 0.3253, 0.1444, 0.966], ["N", 0.8583, 0.7374, 0.8634], ["Si", 0.7438, 0.6163, 0.8342], ["Si", 0.6768, 0.2173, 0.8694], ["O", 0.7315, 0.5654, 0.7616], ["O", 0.4624, 0.9969, 0.965], ["O", 0.8177, 0.1629, 0.6471], ["Si", 0.9502, 0.4962, 0.6895], ["Si", 0.0044, 0.7963, 0.671], ["O", 0.966, 0.2539, 0.6961], ["Si", 0.8345, 0.8953, 0.9383], ["O", 0.7779, 0.5959, 0.9657], ["Si", 0.2236, 0.5191, 0.9468], ["N", 0.4973, 0.4153, 0.7221], ["Si", 0.7612, 0.7868, 0.8872], ["Si", 0.434, 0.508, 0.7403], ["O", 0.1829, 0.8564, 0.9641], ["Si", 0.1844, 0.194, 0.6636], ["Si", 0.1593, 0.7509, 0.8153], ["O", 0.8549, 0.4116, 0.7732], ["O", 0.9983, 0.6791, 0.7468], ["Si", 0.8533, 0.526, 0.7495], ["N", 0.674, 0.1392, 0.6969], ["O", 0.9786, 0.4683, 0.6541], ["O", 0.577, 0.4684, 0.9157], ["O", 0.304, 0.2595, 0.9132], ["N", 0.0591, 0.5289, 0.9535], ["N", 0.1655, 0.3449, 0.9625], ["N", 0.2098, 0.2237, 0.7012], ["Si", 0.3441, 0.5185, 0.6691], ["O", 0.3375, 0.6578, 0.967], ["O", 0.5691, 0.8568, 0.7869], ["Si", 0.5582, 0.163, 0.6714], ["O", 0.2495, 0.5429, 0.8466], ["O", 0.126, 0.8627, 0.7983], ["O", 0.491, 0.0198, 0.6497], ["O", 0.329, 0.7834, 0.8095], ["O", 0.3221, 0.6458, 0.6517], ["O", 0.8601, 0.1777, 0.9629], ["Si", 0.6423, 0.2433, 0.7214], ["Si", 0.2007, 0.6303, 0.8685], ["N", 0.9911, 0.0248, 0.9579], ["N", 0.3544, 0.5451, 0.9192], ["O", 0.0338, 0.0608, 0.648], ["O", 0.3463, 0.748, 0.8857], ["O", 0.312, 0.1679, 0.6491], ["N", 0.2946, 0.1519, 0.7531], ["O", 0.5697, 0.4652, 0.839], ["O", 0.8354, 0.0333, 0.8093], ["O", 0.0146, 0.2312, 0.9131], ["O", 0.4577, 0.454, 0.9639], ["Dy", 0.0683, 0.9002, 0.754], ["O", 0.3026, 0.687, 0.7538], ["Si", 0.4654, 0.7269, 0.9041], ["Si", 0.3661, 0.2411, 0.7176], ["Si", 0.7366, 0.563, 0.9305], ["N", 0.8378, 0.964, 0.9015], ["O", 0.0559, 0.742, 0.9095], ["O", 0.1409, 0.8289, 0.6494], ["Si", 0.0702, 0.2328, 0.7199], ["Si", 0.0179, 0.1961, 0.9481], ["N", 0.7976, 0.4178, 0.7161], ["Si", 0.8906, 0.9217, 0.7058], ["N", 0.2011, 0.3551, 0.6515], ["O", 0.6, 0.2144, 0.8993], ["O", 0.3824, 0.2006, 0.8629], ["O", 0.9277, 0.6332, 0.6846]]}, "structure_after_r2scan": {"lattice_angstrom": [[9.228, 5.328, 0.0], [-9.228, 5.328, 0.0], [0.0, 0.0, 44.69]], "sites_fractional": [["Si", 0.9931, 0.4941, 0.6173], ["Si", 0.1629, 0.8337, 0.6132], ["Si", 0.0078, 0.0133, 0.6121], ["Si", 0.1724, 0.3418, 0.6133], ["Si", 0.3289, 0.6627, 0.6152], ["Si", 0.3317, 0.17, 0.6123], ["Si", 0.4971, 0.5043, 0.6158], ["Si", 0.6662, 0.835, 0.6067], ["Si", 0.4984, 0.0066, 0.6129], ["Si", 0.6615, 0.3339, 0.6158], ["Si", 0.8382, 0.6813, 0.6129], ["Si", 0.829, 0.1683, 0.6117], ["C", 0.163, 0.6646, 0.6015], ["C", 0.3303, 0.0005, 0.5992], ["C", 0.1696, 0.1748, 0.5972], ["C", 0.3353, 0.506, 0.5984], ["C", 0.4972, 0.8351, 0.6012], ["C", 0.4989, 0.3379, 0.5999], ["C", 0.6661, 0.6681, 0.5992], ["C", 0.8338, 0.0019, 0.5989], ["C", 0.6647, 0.17, 0.5983], ["C", 0.8326, 0.5056, 0.6021], ["C", 0.0031, 0.8425, 0.5982], ["C", 0.9992, 0.3349, 0.6001], ["Si", 0.1652, 0.6647, 0.5581], ["Si", 0.3326, 0.0004, 0.557], ["Si", 0.1678, 0.1685, 0.5562], ["Si", 0.3333, 0.5002, 0.557], ["Si", 0.4988, 0.833, 0.5568], ["Si", 0.4995, 0.3343, 0.5577], ["Si", 0.6661, 0.6657, 0.5564], ["Si", 0.8339, 0.0002, 0.556], ["Si", 0.6659, 0.168, 0.5569], ["Si", 0.8335, 0.5007, 0.5584], ["Si", 0.0012, 0.8352, 0.5566], ["Si", 0.0003, 0.3345, 0.5575], ["C", 0.1667, 0.5, 0.5429], ["C", 0.3333, 0.8333, 0.5429], ["C", 0.1667, 1.0, 0.5429], ["C", 0.3333, 0.3333, 0.5429], ["C", 0.5, 0.6667, 0.5429], ["C", 0.5, 0.1667, 0.5429], ["C", 0.6667, 0.5, 0.5429], ["C", 0.8333, 0.8333, 0.5429], ["C", 0.6667, 1.0, 0.5429], ["C", 0.8333, 0.3333, 0.5429], ["C", 0.0, 0.6667, 0.5429], ["C", 0.0, 0.1667, 0.5429], ["Si", 0.1667, 0.5, 0.5005], ["Si", 0.3333, 0.8333, 0.5005], ["Si", 0.1667, 1.0, 0.5005], ["Si", 0.3333, 0.3333, 0.5005], ["Si", 0.5, 0.6667, 0.5005], ["Si", 0.5, 0.1667, 0.5005], ["Si", 0.6667, 0.5, 0.5005], ["Si", 0.8333, 0.8333, 0.5005], ["Si", 0.6667, 1.0, 0.5005], ["Si", 0.8333, 0.3333, 0.5005], ["Si", 0.0, 0.6667, 0.5005], ["Si", 0.0, 0.1667, 0.5005], ["C", 0.1667, 0.6667, 0.4864], ["C", 0.3333, 0.0, 0.4864], ["C", 0.1667, 0.1667, 0.4864], ["C", 0.3333, 0.5, 0.4864], ["C", 0.5, 0.8333, 0.4864], ["C", 0.5, 0.3333, 0.4864], ["C", 0.6667, 0.6667, 0.4864], ["C", 0.8333, 0.0, 0.4864], ["C", 0.6667, 0.1667, 0.4864], ["C", 0.8333, 0.5, 0.4864], ["C", 0.0, 0.8333, 0.4864], ["C", 0.0, 0.3333, 0.4864], ["Si", 0.1667, 0.6667, 0.4442], ["Si", 0.3333, 0.0, 0.4442], ["Si", 0.1667, 0.1667, 0.4442], ["Si", 0.3333, 0.5, 0.4442], ["Si", 0.5, 0.8333, 0.4442], ["Si", 0.5, 0.3333, 0.4442], ["Si", 0.6667, 0.6667, 0.4442], ["Si", 0.8333, 0.0, 0.4442], ["Si", 0.6667, 0.1667, 0.4442], ["Si", 0.8333, 0.5, 0.4442], ["Si", 0.0, 0.8333, 0.4442], ["Si", 0.0, 0.3333, 0.4442], ["C", 1.0, 0.5, 0.4302], ["C", 0.1667, 0.8333, 0.4302], ["C", 0.0, 0.0, 0.4302], ["C", 0.1667, 0.3333, 0.4302], ["C", 0.3333, 0.6667, 0.4302], ["C", 0.3333, 0.1667, 0.4302], ["C", 0.5, 0.5, 0.4302], ["C", 0.6667, 0.8333, 0.4302], ["C", 0.5, 1.0, 0.4302], ["C", 0.6667, 0.3333, 0.4302], ["C", 0.8333, 0.6667, 0.4302], ["C", 0.8333, 0.1667, 0.4302], ["Si", 1.0, 0.5, 0.3878], ["Si", 0.1667, 0.8333, 0.3878], ["Si", 0.0, 0.0, 0.3878], ["Si", 0.1667, 0.3333, 0.3878], ["Si", 0.3333, 0.6667, 0.3878], ["Si", 0.3333, 0.1667, 0.3878], ["Si", 0.5, 0.5, 0.3878], ["Si", 0.6667, 0.8333, 0.3878], ["Si", 0.5, 1.0, 0.3878], ["Si", 0.6667, 0.3333, 0.3878], ["Si", 0.8333, 0.6667, 0.3878], ["Si", 0.8333, 0.1667, 0.3878], ["C", 0.1667, 0.6667, 0.3737], ["C", 0.3333, 0.0, 0.3737], ["C", 0.1667, 0.1667, 0.3737], ["C", 0.3333, 0.5, 0.3737], ["C", 0.5, 0.8333, 0.3737], ["C", 0.5, 0.3333, 0.3737], ["C", 0.6667, 0.6667, 0.3737], ["C", 0.8333, 0.0, 0.3737], ["C", 0.6667, 0.1667, 0.3737], ["C", 0.8333, 0.5, 0.3737], ["C", 0.0, 0.8333, 0.3737], ["C", 0.0, 0.3333, 0.3737], ["H", 0.1667, 0.6667, 0.3498], ["H", 0.3333, 0.0, 0.3498], ["H", 0.1667, 0.1667, 0.3498], ["H", 0.3333, 0.5, 0.3498], ["H", 0.5, 0.8333, 0.3498], ["H", 0.5, 0.3333, 0.3498], ["H", 0.6667, 0.6667, 0.3498], ["H", 0.8333, 0.0, 0.3498], ["H", 0.6667, 0.1667, 0.3498], ["H", 0.8333, 0.5, 0.3498], ["H", 0.0, 0.8333, 0.3498], ["H", 0.0, 0.3333, 0.3498], ["Si", 0.0104, 0.5037, 0.9951], ["Si", 0.1663, 0.8319, 0.0007], ["Si", 0.9989, 0.9997, 0.9978], ["Si", 0.1696, 0.3339, 0.0011], ["Si", 0.3369, 0.6657, 0.0024], ["Si", 0.334, 0.164, 0.002], ["Si", 0.4923, 0.4879, 0.9992], ["Si", 0.6741, 0.833, 0.9997], ["Si", 0.4944, 0.9959, 0.002], ["Si", 0.6676, 0.3236, 0.9974], ["Si", 0.822, 0.6489, 1.0], ["Si", 0.8372, 0.1665, 0.0008], ["C", 0.1681, 0.6666, 0.0137], ["C", 0.3305, 0.9965, 0.0163], ["C", 0.1658, 0.1641, 0.0137], ["C", 0.3339, 0.4973, 0.0154], ["C", 0.5048, 0.8333, 0.0134], ["C", 0.5032, 0.3295, 0.014], ["C", 0.6612, 0.6599, 0.0133], ["C", 0.8365, 0.0002, 0.0145], ["C", 0.6668, 0.1598, 0.0138], ["C", 0.838, 0.4921, 0.0127], ["C", 0.9936, 0.8273, 0.0112], ["C", 0.0022, 0.3355, 0.0133], ["Si", 0.1655, 0.6659, 0.0561], ["Si", 0.3329, 0.9993, 0.0574], ["Si", 0.1658, 0.166, 0.0562], ["Si", 0.3334, 0.499, 0.0568], ["Si", 0.5015, 0.8337, 0.0563], ["Si", 0.5013, 0.3331, 0.056], ["Si", 0.6649, 0.6649, 0.0559], ["Si", 0.8341, 0.0002, 0.0564], ["Si", 0.6669, 0.1656, 0.0562], ["Si", 0.8351, 0.4979, 0.0554], ["Si", 0.9982, 0.8323, 0.0554], ["Si", 0.0, 0.3348, 0.0559], ["C", 0.1667, 0.5, 0.0703], ["C", 0.3333, 0.8333, 0.0703], ["C", 0.1667, 1.0, 0.0703], ["C", 0.3333, 0.3333, 0.0703], ["C", 0.5, 0.6667, 0.0703], ["C", 0.5, 0.1667, 0.0703], ["C", 0.6667, 0.5, 0.0703], ["C", 0.8333, 0.8333, 0.0703], ["C", 0.6667, 1.0, 0.0703], ["C", 0.8333, 0.3333, 0.0703], ["C", 0.0, 0.6667, 0.0703], ["C", 0.0, 0.1667, 0.0703], ["Si", 0.1667, 0.5, 0.1127], ["Si", 0.3333, 0.8333, 0.1127], ["Si", 0.1667, 1.0, 0.1127], ["Si", 0.3333, 0.3333, 0.1127], ["Si", 0.5, 0.6667, 0.1127], ["Si", 0.5, 0.1667, 0.1127], ["Si", 0.6667, 0.5, 0.1127], ["Si", 0.8333, 0.8333, 0.1127], ["Si", 0.6667, 1.0, 0.1127], ["Si", 0.8333, 0.3333, 0.1127], ["Si", 0.0, 0.6667, 0.1127], ["Si", 0.0, 0.1667, 0.1127], ["C", 0.1667, 0.6667, 0.1268], ["C", 0.3333, 0.0, 0.1268], ["C", 0.1667, 0.1667, 0.1268], ["C", 0.3333, 0.5, 0.1268], ["C", 0.5, 0.8333, 0.1268], ["C", 0.5, 0.3333, 0.1268], ["C", 0.6667, 0.6667, 0.1268], ["C", 0.8333, 0.0, 0.1268], ["C", 0.6667, 0.1667, 0.1268], ["C", 0.8333, 0.5, 0.1268], ["C", 0.0, 0.8333, 0.1268], ["C", 0.0, 0.3333, 0.1268], ["Si", 0.1667, 0.6667, 0.169], ["Si", 0.3333, 0.0, 0.169], ["Si", 0.1667, 0.1667, 0.169], ["Si", 0.3333, 0.5, 0.169], ["Si", 0.5, 0.8333, 0.169], ["Si", 0.5, 0.3333, 0.169], ["Si", 0.6667, 0.6667, 0.169], ["Si", 0.8333, 0.0, 0.169], ["Si", 0.6667, 0.1667, 0.169], ["Si", 0.8333, 0.5, 0.169], ["Si", 0.0, 0.8333, 0.169], ["Si", 0.0, 0.3333, 0.169], ["C", 1.0, 0.5, 0.183], ["C", 0.1667, 0.8333, 0.183], ["C", 0.0, 0.0, 0.183], ["C", 0.1667, 0.3333, 0.183], ["C", 0.3333, 0.6667, 0.183], ["C", 0.3333, 0.1667, 0.183], ["C", 0.5, 0.5, 0.183], ["C", 0.6667, 0.8333, 0.183], ["C", 0.5, 1.0, 0.183], ["C", 0.6667, 0.3333, 0.183], ["C", 0.8333, 0.6667, 0.183], ["C", 0.8333, 0.1667, 0.183], ["Si", 1.0, 0.5, 0.2254], ["Si", 0.1667, 0.8333, 0.2254], ["Si", 0.0, 0.0, 0.2254], ["Si", 0.1667, 0.3333, 0.2254], ["Si", 0.3333, 0.6667, 0.2254], ["Si", 0.3333, 0.1667, 0.2254], ["Si", 0.5, 0.5, 0.2254], ["Si", 0.6667, 0.8333, 0.2254], ["Si", 0.5, 1.0, 0.2254], ["Si", 0.6667, 0.3333, 0.2254], ["Si", 0.8333, 0.6667, 0.2254], ["Si", 0.8333, 0.1667, 0.2254], ["C", 0.1667, 0.6667, 0.2395], ["C", 0.3333, 0.0, 0.2395], ["C", 0.1667, 0.1667, 0.2395], ["C", 0.3333, 0.5, 0.2395], ["C", 0.5, 0.8333, 0.2395], ["C", 0.5, 0.3333, 0.2395], ["C", 0.6667, 0.6667, 0.2395], ["C", 0.8333, 0.0, 0.2395], ["C", 0.6667, 0.1667, 0.2395], ["C", 0.8333, 0.5, 0.2395], ["C", 0.0, 0.8333, 0.2395], ["C", 0.0, 0.3333, 0.2395], ["H", 0.1667, 0.6667, 0.2634], ["H", 0.3333, 0.0, 0.2634], ["H", 0.1667, 0.1667, 0.2634], ["H", 0.3333, 0.5, 0.2634], ["H", 0.5, 0.8333, 0.2634], ["H", 0.5, 0.3333, 0.2634], ["H", 0.6667, 0.6667, 0.2634], ["H", 0.8333, 0.0, 0.2634], ["H", 0.6667, 0.1667, 0.2634], ["H", 0.8333, 0.5, 0.2634], ["H", 0.0, 0.8333, 0.2634], ["H", 0.0, 0.3333, 0.2634], ["O", 0.5895, 0.7096, 0.8813], ["Si", 0.32, 0.9999, 0.9509], ["O", 0.9624, 0.052, 0.7327], ["N", 0.7647, 0.7354, 0.7144], ["N", 0.5008, 0.5286, 0.6537], ["O", 0.8343, 0.5198, 0.8234], ["Si", 0.7278, 0.8541, 0.7985], ["O", 0.7079, 0.8469, 0.9637], ["N", 0.6338, 0.225, 0.8348], ["O", 0.1186, 0.184, 0.7995], ["O", 0.012, 0.1532, 0.854], ["N", 0.7929, 0.7292, 0.9217], ["Si", 0.5023, 0.2685, 0.8353], ["Si", 0.0099, 0.5703, 0.9202], ["Si", 0.4163, 0.4174, 0.9274], ["N", 0.1336, 0.726, 0.8532], ["O", 0.7916, 0.1555, 0.8775], ["O", 0.6627, 0.29, 0.9624], ["Dy", 0.4269, 0.5759, 0.8159], ["Si", 0.9795, 0.1717, 0.8187], ["O", 0.1147, 0.3626, 0.7411], ["Si", 0.2121, 0.5374, 0.7289], ["N", 0.645, 0.3178, 0.6532], ["Si", 0.0484, 0.7938, 0.8756], ["O", 0.552, 0.6503, 0.7541], ["O", 0.8347, 0.4899, 0.9172], ["Si", 0.809, 0.1166, 0.6818], ["Si", 0.2823, 0.2443, 0.7835], ["Dy", 0.6648, 0.5194, 0.685], ["N", 0.4046, 0.2052, 0.8025], ["Si", 0.4324, 0.123, 0.7716], ["O", 0.0778, 0.5713, 0.803], ["Si", 0.9157, 0.4381, 0.8065], ["O", 0.4019, 0.9563, 0.7671], ["O", 0.1347, 0.975, 0.8805], ["O", 0.9392, 0.3016, 0.8175], ["O", 0.8191, 0.8336, 0.7703], ["O", 0.0863, 0.5176, 0.8951], ["O", 0.1001, 0.5503, 0.707], ["Si", 0.7169, 0.6882, 0.7492], ["O", 0.7963, 0.9606, 0.6845], ["N", 0.0379, 0.9085, 0.6972], ["N", 0.3459, 0.5366, 0.7086], ["N", 0.4702, 0.1676, 0.702], ["Dy", 0.6501, 0.1069, 0.9329], ["O", 0.5932, 0.2111, 0.7562], ["N", 0.3501, 0.4198, 0.7748], ["O", 0.8504, 0.7306, 0.6485], ["N", 0.6785, 0.7044, 0.8187], ["O", 0.5567, 0.8745, 0.9215], ["Si", 0.4058, 0.812, 0.7767], ["Si", 0.2912, 0.1155, 0.8921], ["O", 0.3417, 0.0272, 0.9158], ["Si", 0.9211, 0.1201, 0.8846], ["O", 0.3246, 0.1403, 0.9658], ["N", 0.8606, 0.7257, 0.8633], ["Si", 0.744, 0.6014, 0.8344], ["Si", 0.6762, 0.2024, 0.8678], ["O", 0.7292, 0.5504, 0.7612], ["O", 0.4639, 0.9946, 0.9649], ["O", 0.8115, 0.15, 0.6469], ["Si", 0.9486, 0.4872, 0.6894], ["Si", 0.0008, 0.7865, 0.6711], ["O", 0.9643, 0.2399, 0.6952], ["Si", 0.8356, 0.8889, 0.9379], ["O", 0.7786, 0.5911, 0.966], ["Si", 0.224, 0.5143, 0.9464], ["N", 0.494, 0.4029, 0.7217], ["Si", 0.7651, 0.7779, 0.887], ["Si", 0.4309, 0.4941, 0.7404], ["O", 0.1837, 0.8538, 0.964], ["Si", 0.1831, 0.1878, 0.6636], ["Si", 0.1593, 0.7367, 0.8152], ["O", 0.855, 0.3992, 0.7729], ["O", 0.9969, 0.667, 0.7466], ["Si", 0.8526, 0.5134, 0.7493], ["N", 0.6718, 0.1283, 0.6964], ["O", 0.9765, 0.4604, 0.6539], ["O", 0.5784, 0.4609, 0.9162], ["O", 0.3058, 0.2541, 0.9125], ["N", 0.0602, 0.5255, 0.9539], ["N", 0.1636, 0.3398, 0.9621], ["N", 0.2068, 0.2123, 0.7012], ["Si", 0.3457, 0.5133, 0.6691], ["O", 0.3369, 0.6537, 0.9666], ["O", 0.5683, 0.8413, 0.7876], ["Si", 0.5576, 0.1547, 0.6711], ["O", 0.2534, 0.5339, 0.8471], ["O", 0.1272, 0.8488, 0.798], ["O", 0.489, 0.0131, 0.6491], ["O", 0.3289, 0.7679, 0.8094], ["O", 0.3223, 0.6401, 0.6517], ["O", 0.8589, 0.1738, 0.9627], ["Si", 0.6402, 0.2312, 0.7211], ["Si", 0.2054, 0.622, 0.8689], ["N", 0.9904, 0.0208, 0.9578], ["N", 0.3574, 0.5408, 0.9193], ["O", 0.0322, 0.0563, 0.6478], ["O", 0.351, 0.7433, 0.8856], ["O", 0.3101, 0.1615, 0.6489], ["N", 0.2932, 0.1369, 0.7526], ["O", 0.5716, 0.4504, 0.8388], ["O", 0.8339, 0.0191, 0.8098], ["O", 0.0102, 0.224, 0.9128], ["O", 0.4564, 0.4479, 0.9639], ["Dy", 0.0648, 0.8874, 0.7545], ["O", 0.3021, 0.6735, 0.7539], ["Si", 0.4706, 0.7233, 0.904], ["Si", 0.3635, 0.2282, 0.7174], ["Si", 0.7385, 0.5563, 0.9309], ["N", 0.8442, 0.9554, 0.9007], ["O", 0.0602, 0.736, 0.9093], ["O", 0.1371, 0.8208, 0.6494], ["Si", 0.0668, 0.2199, 0.7197], ["Si", 0.0162, 0.1908, 0.9478], ["N", 0.7974, 0.4055, 0.7159], ["Si", 0.885, 0.909, 0.7062], ["N", 0.2036, 0.3499, 0.6515], ["O", 0.6066, 0.2108, 0.8979], ["O", 0.3828, 0.1906, 0.8624], ["O", 0.9261, 0.624, 0.6848]]}, "definitions": "The barrier for holes is the channel's valence edge less the insulator's, and that for electrons is the insulator's conduction edge less the channel's. By our own rule, the glass's valence edge passes over one filled level for every 20 anions, which in oxides usually puts it 0.2 to 0.7 eV under the highest, and with nitrogen can put it further. Its conduction edge passes over up to as many empty levels that are spread over fewer than ten atoms.", "run_times": ["r²SCAN and HSE06 on the channel's crystal in our DFT code (8 atoms): 8 s on 16 vCPUs (Intel Xeon).", "melt, quench and vibrations of the glass with PET-MAD, 6 runs (116 atoms): 1,328 to 1,406 s each on 4 vCPUs (Intel Xeon).", "r²SCAN relaxation of the glass in our DFT code, 6 runs (116 atoms): 171 to 316 s each on 16 vCPUs (Intel Xeon).", "levels of the glass in our DFT code, once with HSE06 and twice with dielectric-dependent PBE0, 6 runs (116 atoms): 232 to 389 s each on 16 vCPUs (Intel Xeon).", "melt and quench of the insulator on the channel with PET-MAD, 10 runs (289 atoms): 1,387 to 4,582 s each on 16 vCPUs (AMD EPYC).", "r²SCAN relaxation of the stack in our DFT code, 10 runs (385 atoms): 155 to 353 s each on 16 vCPUs (Intel Xeon)."]}